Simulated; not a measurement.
{"formula": "Na3PaNp2S6", "space_group": "C2/m", "property": "orbital make-up of the electronic states", "method": {"name": "r²SCAN, with Löwdin's projections of the states", "program": "our DFT code", "known_error": "In our tests on 61 crystals, our DFT code and VASP agreed within 0.05 eV on a centre and 1 point on a share nine times in ten, but another choice of orbitals often changes a share by 10 to 60% of itself, and typically moves a centre by 0.1 eV, or by 0.3 for an early metal's d and 0.7 for a metal's p."}, "notes": ["Our DFT code projects the states on free atoms' orbitals, made orthogonal by Löwdin's method, and our own script averages over energy, so counts and shares are approximate.", "A shell's centre is the mean energy of the middle 80% of its filled states, over all its element's atoms, and its marks are the means around their 10% and 90% points. Its count includes its share of the bonds, so a formally empty shell has one too.", "Energies are from the Fermi level, and states are counted down to −12 eV, or −17 for Pa 6d, Np 6d and S 3p. A shell may have gaps between its marks, so its centre is a mean and needn't be a level. Weight in a distant band can pull a mark far out, and the centre too.", "In reality the 5f states of Pa and Np are much changed by spin–orbit coupling and by correlation, which are left out, so their figures are only a rough guide.", "Densities of states are of both spins, and are converged to about 5%, except beside narrow peaks and in dips. Those at the Fermi level are averaged over about 0.1 eV, so beside a steep edge they take in its tail.", "The rest of the states lies in shells that aren't named, such as most elements' outer s, or in no orbital, as between the atoms. Most metals' empty p shells aren't projected on, so their neighbours' counts and shares take in part of that weight.", "The d shells of Pa and Np are wide enough to take in part of the neighbours' states, so their weight in the filled states and at the Fermi level can be too high.", "The remaining notes are on the crystal's structure and ground state.", "Few compounds of Pa have been made, so a missing competing phase is likelier than usual.", "A partly filled 5f shell has several states in r²SCAN, and a calculation can end in one that is up to 0.1 eV per atom above the lowest, with another gap and another ranking of the magnetic orders.", "The ground state's moments on protactinium and neptunium are the spins alone, without the orbital moments that spin–orbit coupling brings. The real moments on protactinium and neptunium, and their order, may be quite different, or they may vanish.", "r²SCAN puts the filled 5f levels of protactinium and neptunium too high and the empty ones too low, which can close a gap, and then makes its magnetic order unreliable.", "r²SCAN can give a metal moments that are too large, or that the real one lacks, and can choose the wrong order."], "values": {"filled_shells": {"Pa 6d": {"electrons_per_atom": 2.4, "centre_eV": null, "lower_mark_eV": null, "upper_mark_eV": -2.3}, "Pa 5f": {"electrons_per_atom": 1.9, "centre_eV": -1.44, "lower_mark_eV": -4.1, "upper_mark_eV": -0.1}, "Np 6d": {"electrons_per_atom": 2.0, "centre_eV": null, "lower_mark_eV": null, "upper_mark_eV": -1.6}, "Np 5f": {"electrons_per_atom": 4.2, "centre_eV": -1.37, "lower_mark_eV": -2.7, "upper_mark_eV": -1.1}, "S 3p": {"electrons_per_atom": 4.7, "centre_eV": -4.24, "lower_mark_eV": -5.4, "upper_mark_eV": -3.4}}, "states_at_the_fermi_level_per_eV_per_atom": 0.41, "mean_states_per_eV_per_atom_in_ranges_from_the_fermi_level": {"−1.5 to 0 eV": 0.51, "−0.3 to 0 eV": 0.25, "0 to 0.3 eV": 0.49, "0 to 1.5 eV": 1.27}, "shares_at_the_fermi_level_percent": {"Pa 5f": 39, "Np 6d": 23, "Np 5f": 18, "Pa 6d": 9, "S 3p": 6, "the rest": 5}, "states_at_the_fermi_level_per_eV_per_atom_of_its_element": {"Pa 6d": 0.43, "Pa 5f": 1.92, "Np 6d": 0.58, "Np 5f": 0.44, "S 3p": 0.052}}, "structure": {"cell": {"a": 7.017, "b": 12.136, "c": 7.071, "beta": 109.12}, "sites": [["Na", "2a", 0, 0, 0], ["Na", "4g", 0, 0.3328, 0], ["Pa", "2d", 0, 0.5, 0.5], ["Np", "4h", 0, 0.1682, 0.5], ["S", "4i", 0.2512, 0, 0.7336], ["S", "8j", 0.2436, 0.3369, 0.7363]], "relaxed_in": "r²SCAN", "starting_structure": "a calculated one from the Alexandria database"}, "ground_state": {"method": "r²SCAN", "program": "our DFT code", "energy_above_hull_meV_per_atom": 22, "magnetic_order": "ferromagnetic"}, "notes_on_the_results": {"notes": ["Part of Pa 6d lies far down, among the s bands, which pull its lower mark down to −14.0 eV, and can pull its centre too, which comes out at −5.81 eV, so neither is given as a value.", "Part of Np 6d lies far down, among the s bands, which pull its lower mark down to −13.8 eV, and can pull its centre too, which comes out at −5.42 eV, so neither is given as a value.", "Within 1.5 eV of the Fermi level the density of states, per eV and atom and averaged over about 0.1 eV, is highest (2.39) at +1.30 eV. It stays above half of that from +0.58 to +1.48 eV. Unaveraged, it is under 0.002, as in a gap or a very light band, from about −0.97 to −0.62 eV."]}, "run_times": {"this_property": ["Our DFT code, r²SCAN single point with density of states (12 atoms, 6×6×6 k-mesh, 1,210-point k-mesh for the density of states, spin-polarised): 3.9 min on 16 vCPUs (Intel Xeon)."]}}